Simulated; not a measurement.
{"formula": "LiGaThCl6", "space_group": "P-31c", "property": "Bader charges", "method": {"name": "r²SCAN+rVV10, with Bader's analysis of the density", "program": "our DFT code", "known_error": "In our tests on over 100 crystals, our DFT code's and VASP's mean charges of an element differed by 0.01 e in the median, and by about 0.3 e at most, in perchlorates, where our DFT code's match a calculation with all the electrons."}, "notes": ["A Bader charge is not an oxidation state: in a salt it's usually smaller, and in an alloy it also counts how the atoms share the space.", "Our own script averages the atoms' charges, and gives any maximum of the density on a bond between two like atoms of a non-metal or metalloid to those atoms.", "The values leave out spin–orbit coupling.", "The remaining notes are on the crystal's structure and ground state.", "The gap of a halide in r²SCAN+rVV10 is typically 25 to 35% too narrow, by our tests.", "With spin–orbit coupling a gap in r²SCAN+rVV10 is usually too narrow, so it needn't be nearer the real one than the gap without."], "structure": {"cell": {"a": 6.768, "c": 12.692}, "sites": [["Li", "2c", "1/3", "2/3", 0.25], ["Ga", "2b", 0, 0, 0], ["Th", "2d", "2/3", "1/3", 0.25], ["Cl", "12i", 0.0132, 0.3681, 0.132]], "relaxed_in": "r²SCAN+rVV10", "starting_structure": "a calculated one from the Alexandria database"}, "values": {"mean_charges_e": {"Li": 0.92, "Ga": 0.79, "Th": 2.62, "Cl": -0.72}, "mean_basin_volumes_Å3": {"Li": 3.7, "Ga": 23.5, "Th": 20.2, "Cl": 33.6}}, "ground_state": {"method": "r²SCAN+rVV10", "program": "our DFT code", "energy_above_hull_meV_per_atom": 96, "magnetic_order": "none"}, "run_times": {"this_property": ["Our DFT code, r²SCAN+rVV10 single point with Bader charges (18 atoms, 75 k-points): 44 s on 4 vCPUs (Intel Xeon)."]}}